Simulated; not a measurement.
{"material": "amorphous ZrO₂", "defect": "Be in place of Zr", "method": "These results are calculated by density functional theory, in the hybrid HSE06 unless a key names another functional. The film is modelled by 6 periodic cells, with no surface, which were chosen from 12 for a low energy and a wide gap. First the learned potential PET-MAD-S 1.6 quenched them from the melt at about 70 K/ps, with springs to keep hot anions from pairing. r²SCAN then aged each by keeping whichever of over 100 local disturbances lowered it, and r²SCAN+rVV10 relaxed it to zero stress. Plain r²SCAN then relaxed its atoms once more. Each site is a random Zr atom of a cell. The film only relaxes about the defect, and isn't melted or annealed with it, so an impurity that was there during growth may be bonded otherwise. Our plane-wave PAW DFT code relaxed each charge at fixed volume and spin, first in r²SCAN (500 eV) from distorted starts and from the neighbouring charges' structures, and then in HSE06 (450 eV) from the best of those, at Γ. Spin–orbit coupling and zero-point motion are left out. Charged cells have Kumagai and Oba's correction, and vertical levels that of Gake et al., both in our own code, with the film's dielectric constants from perturbation theory in r²SCAN, at Γ in one to three of its cells.", "known_error": "In our tests, mostly on vacancies, H and main-group guests in oxides and nitrides, a site's thermodynamic level in HSE06 moved by 0.05 eV in VASP at the same structures (root mean square), by 0.2 in a cell four times as large, and by 0.2 with 60% more starts, which moved a mean of six sites by 0.1. Most hardly moved, and a few by 1 eV or more. Those starts moved HSE06's vertical levels by 0.4 eV, and formation energies in both HSE06 and r²SCAN by 0.2, apart from two sites in Si₃N₄. Where we compared them, HSE06's gaps of such cells lay from about 1.5 eV under measured ones (SiO₂ and AlN) to about 1 over (Nb₂O₅), so whether a level near an edge is in a real film's gap isn't settled.", "check_against_measurements": "In HSE06, eleven vertical levels in amorphous oxides were 0.9 eV from measured absorption, photoemission and detrapping energies (root mean square), which misses our bar of 0.6, though an absorption also has the attraction that these leave out. The error in a change was 1.2 eV, against 2.1 for predicting none. HSE06's thermodynamic levels in two silicate glasses failed against redox potentials in melts: under 80% of pairs were in order, and changes were worse than predicting none. A melt compensates each charge and these cells don't, and the errors follow the defect's charge, by about 1 eV for each unit.", "definitions": "A level is the Fermi level at which two relaxed charges are equal in energy, whatever barrier lies between them. A vertical level keeps the atoms of its first charge, and has no attraction between electron and hole. Each method's edges are its own highest filled and lowest empty levels of the same cell with nothing added. They can be tail states, and they and the film's own traps can lie on the miscoordinated atoms that a fast quench leaves. U is the level at which a charge gains an electron less that at which it loses one. It is given only at sites where every carrier is on or beside the defect, and the spin on the Be changes in both steps with no bond between anions made or broken, so its mean needn't be the difference of the mean levels. A carrier counts as spread if under about half of it lies in a sphere of 15 atoms' volume. So small a cell can't hold a shallow, hydrogen-like state. A state with no unpaired electron is spin-restricted. Each method has its own state of each charge, which is the lowest that it found, except that one with a spread carrier has to be 0.7 eV lower to count, and one with a carrier trapped elsewhere 0.5 eV. Charges that weren't tried can be lower, as the film itself can trap further carriers. A bond is any contact within 0.45 Å of the covalent radii's sum that no third atom bridges at over 80°. Formation energies have the Fermi level at the method's own valence edge, and exchange atoms with hcp Be and ω-Zr. They leave out what the glass itself gained, where undoing the defect shows a gain. If the Be held all the change, its formal valence would be the charge plus 4. An atom's spin or share is that in its Voronoi cell.", "charges_tried": ["0", "−1", "−2"], "site": "4 of 6", "place_angstrom": [7.26, 0.61, 10.04], "bonds_of_the_Zr_that_was_there_in_r2scan": "O at 1.99, O at 2.03, O at 2.11, O at 2.15, O at 2.17, O at 2.25, O at 2.48 Å", "the_host_cells_atoms_by_number_of_bonds_in_r2scan": {"O": {"2": 1, "3": 39, "4": 31, "5": 1}, "Zr": {"5": 1, "6": 10, "7": 18, "8": 6, "9": 1}}, "structure_before_relaxing_made_from_the_r2scan_host": {"lattice_angstrom": [[11.041, -0.107, 0.122], [-0.105, 10.782, 0.028], [0.122, 0.026, 10.953]], "positions_angstrom": {"O1": [5.51, 8.08, 8.32], "O2": [8.86, 9.59, 6.84], "O3": [7.61, 2.28, 3.08], "O4": [1.16, 2.98, 8.62], "O5": [11.15, 0.5, 3.02], "O6": [10.38, 8.75, 3.16], "O7": [1.52, 3.02, 2.98], "O8": [6.47, 6.99, 5.69], "O9": [3.62, 4.67, 4.07], "O10": [1.68, 5.75, 6.64], "O11": [10.13, 2.62, 3.97], "O12": [0.01, 10.02, 5.31], "O13": [8.97, 2.96, 6.81], "O14": [3.44, 6.19, 1.74], "O15": [5.95, 10.81, 1.0], "O16": [10.96, 1.45, 0.61], "O17": [1.36, 7.7, 2.43], "O18": [6.65, 10.37, 7.87], "O19": [3.98, 9.47, 10.57], "O20": [6.3, 4.5, 7.44], "O21": [0.98, 7.93, 10.6], "O22": [0.72, 5.46, 1.34], "O23": [4.55, 5.43, 10.55], "O24": [4.47, 9.23, 6.11], "O25": [5.47, 8.26, 1.84], "O26": [9.02, 11.32, 9.09], "O27": [6.74, 1.75, 6.03], "O28": [7.2, 5.17, 1.77], "O29": [3.93, 6.95, 5.13], "O30": [5.68, 6.32, 3.46], "O31": [2.52, 0.99, 10.52], "O32": [7.64, -1.32, 10.39], "O33": [5.76, 2.84, 0.75], "O34": [9.82, 8.29, 8.94], "O35": [1.56, 7.88, 5.03], "O36": [2.75, 9.08, 8.3], "O37": [1.91, 10.08, 1.52], "O38": [4.08, 3.5, 6.29], "O39": [7.22, 4.72, 9.86], "O40": [0.88, 5.55, 4.19], "O41": [8.94, 8.22, 0.98], "O42": [7.56, 8.13, 3.37], "O43": [6.88, 9.59, 5.28], "O44": [6.84, 4.45, 4.73], "O45": [9.06, 0.79, 5.12], "O46": [0.67, 7.89, 7.31], "O47": [8.34, 10.53, 2.71], "O48": [5.5, -0.41, 3.36], "O49": [9.83, 6.15, 10.54], "O50": [5.21, 0.97, 9.47], "O51": [3.99, 3.34, 8.91], "O52": [4.86, 1.91, 4.15], "O53": [9.47, 3.35, 9.7], "O54": [9.57, 6.08, 2.7], "O55": [1.84, 5.56, 9.3], "O56": [7.26, 2.23, 8.6], "O57": [9.19, 7.46, 5.36], "O58": [6.47, 7.07, 10.67], "O59": [8.13, 1.59, 0.54], "O60": [2.18, 0.72, 4.27], "O61": [10.13, 5.5, 7.65], "O62": [3.83, 1.21, 1.72], "O63": [4.37, 0.84, 7.04], "O64": [9.39, 4.86, 4.84], "O65": [3.43, 8.74, 3.34], "O66": [2.5, 3.34, 0.59], "O67": [1.54, 2.87, 5.88], "O68": [10.7, 0.94, 7.19], "O69": [9.55, 3.51, 1.63], "O70": [7.68, 6.7, 8.24], "O71": [0.52, 10.59, 9.18], "O72": [4.08, 5.98, 7.49], "Zr73": [10.72, 9.62, 7.65], "Zr74": [2.8, 7.58, 6.77], "Zr75": [7.3, 9.25, 1.59], "Zr76": [3.0, 2.78, 4.47], "Zr77": [8.45, 4.33, 8.25], "Zr78": [0.15, 6.69, 9.0], "Zr79": [5.44, 2.51, 7.7], "Zr80": [8.38, 7.53, 10.12], "Zr81": [1.66, 1.44, 1.62], "Zr82": [7.89, 3.7, 0.48], "Zr83": [10.78, 4.38, 3.03], "Zr84": [10.85, 1.71, 9.5], "Zr85": [5.32, 11.05, 5.41], "Zr86": [4.04, 9.83, 1.67], "Zr87": [5.87, 1.57, 2.38], "Zr88": [5.1, 5.24, 5.52], "Zr89": [5.41, 8.26, 4.19], "Zr90": [10.85, 6.29, 5.84], "Zr91": [1.23, 9.45, 3.61], "Zr92": [1.96, 9.71, 10.28], "Zr93": [7.88, 6.15, 3.91], "Zr94": [2.4, 4.1, 7.58], "Zr95": [9.0, 9.47, 4.52], "Zr96": [2.4, 5.25, 0.23], "Zr97": [5.48, 6.19, 1.32], "Zr98": [2.59, 6.54, 3.58], "Zr99": [8.26, 3.01, 4.91], "Zr100": [0.26, 1.38, 5.06], "Zr101": [9.49, 1.45, 2.2], "Zr102": [7.15, 8.35, 7.05], "Zr103": [4.1, 2.28, 10.67], "Zr104": [10.69, 7.28, 1.55], "Zr105": [8.44, 0.9, 7.16], "Zr106": [4.62, 9.93, 8.41], "Zr107": [5.67, 6.0, 8.92], "Be108": [7.26, 0.61, 10.04]}}, "gap_in_hse06_ev": 4.98, "gap_in_r2scan_ev": 3.82, "levels": [{"charges": "0/−1", "above_valence_edge_in_hse06_ev": 1.88, "below_conduction_edge_in_hse06_ev": 3.09, "above_valence_edge_in_r2scan_ev": 0.99, "notes_on_hse06": ["Here the spin changes on the atoms beside the Be, and hardly on the Be itself."]}, {"charges": "−1/−2", "above_valence_edge_in_hse06_ev": 0.93, "below_conduction_edge_in_hse06_ev": 4.05, "above_valence_edge_in_r2scan_ev": 0.25, "notes_on_hse06": ["Here the spin changes on the atoms beside the Be, and hardly on the Be itself."]}, {"charges": "0/−2", "above_valence_edge_in_hse06_ev": 1.41, "below_conduction_edge_in_hse06_ev": 3.57, "above_valence_edge_in_r2scan_ev": 0.62}], "vertical_levels": [{"from_charge": "−1", "to_charge": "−2", "above_valence_edge_in_hse06_ev": 2.64, "below_conduction_edge_in_hse06_ev": 2.34}], "states_in_hse06": [{"charge": "0", "unpaired_electrons": 0, "carriers": "on or beside the defect", "lowest_of_the_charges_tried_at_fermi_levels": "below 1.41 eV", "formation_energy_in_r2scan_ev": 6.43, "bonds_of_the_added_Be": "O at 1.54, O at 1.55, O at 1.56 Å", "new_bonds_between_anions": ["O50–O56 at 1.43 Å"], "other_minima": [{"uncorrected_energy_over_this_in_hse06_ev": 0.1, "unpaired_electrons": 0}, {"uncorrected_energy_over_this_in_hse06_ev": 0.9, "unpaired_electrons": 2, "carriers": "some trapped elsewhere in the film"}], "unpaired_electrons_tried_in_either_method": [0, 2], "starts": {"HSE06": 3, "r²SCAN": 25}, "largest_force_ev_per_angstrom": 0.01, "relaxed_positions_of_atoms_that_moved_over_0.15_angstrom": {"O1": [5.99, 8.06, 8.6], "O10": [1.52, 6.03, 6.96], "O13": [8.76, 3.01, 6.91], "O14": [3.47, 6.05, 1.79], "O15": [5.75, 10.63, 1.0], "O16": [11.14, 1.5, 0.68], "O18": [6.47, 10.32, 7.57], "O19": [3.99, 8.89, 10.84], "O21": [1.13, 7.96, 10.5], "O23": [4.68, 5.59, 10.55], "O24": [4.36, 9.2, 5.82], "O25": [5.42, 8.24, 1.99], "O26": [9.18, 11.24, 9.08], "O31": [3.7, 0.41, 9.98], "O32": [7.56, -1.06, 10.22], "O33": [5.86, 2.72, 0.77], "O34": [9.96, 8.3, 8.69], "O35": [1.44, 7.86, 5.13], "O36": [3.68, 9.15, 8.32], "O37": [1.88, 10.18, 1.68], "O38": [3.99, 3.77, 6.36], "O41": [9.13, 8.5, 0.77], "O42": [7.62, 8.01, 3.25], "O46": [1.34, 8.52, 7.88], "O49": [10.01, 6.31, 10.4], "O50": [5.79, 1.31, 9.22], "O54": [9.62, 6.08, 2.5], "O56": [7.01, 1.96, 8.81], "O57": [9.24, 7.58, 5.48], "O58": [6.88, 7.3, 11.09], "O59": [8.31, 1.33, 0.42], "O60": [2.13, 0.86, 4.17], "O63": [4.2, 1.22, 6.7], "O64": [9.35, 4.91, 4.7], "O66": [2.58, 3.11, 0.48], "O70": [7.82, 6.59, 8.25], "O71": [0.79, 10.8, 9.18], "O72": [4.19, 6.23, 7.53], "Zr73": [10.8, 9.86, 7.67], "Zr74": [3.08, 7.84, 6.75], "Zr75": [7.23, 9.16, 1.45], "Zr76": [3.05, 2.81, 4.61], "Zr77": [8.54, 4.52, 8.24], "Zr78": [0.42, 6.82, 8.84], "Zr79": [5.32, 2.63, 7.54], "Zr80": [8.57, 7.64, 10.01], "Zr81": [1.69, 1.47, 1.89], "Zr82": [7.82, 3.49, 0.39], "Zr86": [3.91, 9.75, 1.71], "Zr87": [5.83, 1.4, 2.44], "Zr92": [2.27, 9.49, 9.72], "Zr93": [7.85, 6.0, 3.6], "Zr94": [2.32, 4.2, 7.67], "Zr96": [2.5, 5.09, 0.27], "Zr102": [7.28, 8.35, 6.97], "Zr103": [4.3, 2.16, 10.67], "Zr104": [10.75, 7.34, 1.41], "Zr106": [5.36, 9.86, 9.38], "Be108": [8.32, 0.3, 10.23]}}, {"charge": "−1", "unpaired_electrons": 1, "carriers": "on or beside the defect", "formation_energy_in_r2scan_ev": 7.42, "correction_included_in_hse06_ev": 0.3, "bonds_of_the_added_Be": "O at 1.53, O at 1.55, O at 1.58 Å", "atoms_with_most_spin": [{"atom": "O56", "spin": 0.76, "from_the_added_atom_angstrom": 2.6, "bonds": "Zr at 2.14, Zr at 2.27, Zr at 2.80 Å"}, {"atom": "O50", "spin": 0.17, "from_the_added_atom_angstrom": 3.3, "bonds": "Zr at 2.06, Zr at 2.07, Zr at 2.19 Å"}], "other_minima": [{"uncorrected_energy_over_this_in_hse06_ev": 0.1, "unpaired_electrons": 1}, {"uncorrected_energy_over_this_in_hse06_ev": 0.55, "unpaired_electrons": 1}, {"uncorrected_energy_over_this_in_hse06_ev": 2.35, "unpaired_electrons": 1, "carriers": "some trapped elsewhere in the film"}], "unpaired_electrons_tried_in_either_method": [1], "starts": {"HSE06": 5, "r²SCAN": 18}, "largest_force_ev_per_angstrom": 0.019, "relaxed_positions_of_atoms_that_moved_over_0.15_angstrom": {"O1": [5.93, 8.02, 8.44], "O10": [1.5, 6.03, 6.94], "O13": [8.79, 3.04, 6.88], "O15": [5.83, 10.7, 1.16], "O18": [6.51, 10.33, 7.52], "O19": [4.05, 9.3, 10.82], "O21": [1.14, 8.05, 10.51], "O23": [4.67, 5.7, 10.53], "O24": [4.4, 9.17, 5.87], "O25": [5.41, 8.27, 1.98], "O31": [2.71, 0.8, 10.56], "O32": [7.52, -1.03, 10.21], "O34": [9.92, 8.3, 8.67], "O36": [3.58, 9.29, 8.37], "O37": [1.91, 10.16, 1.8], "O38": [3.99, 3.73, 6.36], "O41": [9.15, 8.52, 0.76], "O42": [7.62, 8.0, 3.21], "O43": [6.95, 9.43, 5.17], "O46": [1.3, 8.5, 7.82], "O48": [5.38, -0.41, 3.52], "O49": [10.05, 6.33, 10.42], "O50": [5.23, 1.07, 9.26], "O54": [9.63, 6.09, 2.52], "O56": [7.12, 2.12, 8.67], "O57": [9.24, 7.58, 5.51], "O58": [6.87, 7.35, 11.05], "O59": [8.25, 1.36, 0.42], "O63": [4.19, 1.18, 6.71], "O70": [7.81, 6.58, 8.27], "O71": [0.66, 10.78, 9.08], "O72": [4.13, 6.2, 7.55], "Zr73": [10.78, 9.82, 7.6], "Zr74": [3.07, 7.86, 6.77], "Zr75": [7.25, 9.19, 1.45], "Zr77": [8.52, 4.51, 8.24], "Zr78": [0.43, 6.84, 8.82], "Zr79": [5.3, 2.54, 7.64], "Zr80": [8.6, 7.62, 10.03], "Zr82": [7.8, 3.49, 0.39], "Zr85": [5.3, 11.01, 5.56], "Zr86": [3.96, 9.83, 1.83], "Zr92": [2.2, 9.65, 9.81], "Zr93": [7.85, 6.01, 3.6], "Zr94": [2.35, 4.24, 7.64], "Zr102": [7.34, 8.3, 6.91], "Zr103": [4.19, 2.15, 10.67], "Zr104": [10.77, 7.36, 1.44], "Zr106": [5.43, 9.8, 9.28], "Be108": [8.27, 0.36, 10.22]}}, {"charge": "−2", "unpaired_electrons": 0, "lowest_of_the_charges_tried_at_fermi_levels": "above 1.41 eV", "formation_energy_in_r2scan_ev": 7.66, "correction_included_in_hse06_ev": 0.7, "bonds_of_the_added_Be": "O at 1.53, O at 1.55, O at 1.57 Å", "unpaired_electrons_tried_in_either_method": [0], "starts": {"HSE06": 3, "r²SCAN": 11}, "largest_force_ev_per_angstrom": 0.024, "relaxed_positions_of_atoms_that_moved_over_0.15_angstrom": {"O1": [5.97, 8.02, 8.43], "O2": [8.84, 9.78, 6.81], "O10": [1.49, 6.0, 6.93], "O13": [8.98, 3.08, 6.7], "O15": [5.83, 10.69, 1.18], "O18": [6.49, 10.38, 7.52], "O19": [4.04, 9.32, 10.82], "O21": [1.13, 8.06, 10.51], "O23": [4.65, 5.75, 10.53], "O24": [4.39, 9.17, 5.88], "O25": [5.41, 8.27, 1.98], "O31": [2.64, 0.81, 10.59], "O32": [7.5, -1.02, 10.21], "O34": [9.85, 8.28, 8.63], "O36": [3.56, 9.25, 8.38], "O37": [1.91, 10.16, 1.83], "O38": [4.01, 3.71, 6.37], "O41": [9.14, 8.53, 0.74], "O42": [7.61, 8.0, 3.21], "O43": [6.95, 9.42, 5.19], "O46": [1.25, 8.47, 7.81], "O48": [5.37, -0.41, 3.54], "O49": [10.06, 6.34, 10.44], "O50": [5.16, 1.03, 9.3], "O54": [9.61, 6.1, 2.47], "O56": [7.3, 2.35, 8.47], "O57": [9.24, 7.61, 5.57], "O58": [6.87, 7.35, 11.07], "O59": [8.24, 1.36, 0.41], "O63": [4.25, 1.18, 6.75], "O64": [9.34, 4.96, 4.65], "O68": [10.66, 1.09, 7.15], "O70": [7.8, 6.5, 8.29], "O71": [0.65, 10.76, 9.08], "O72": [4.11, 6.2, 7.56], "Zr73": [10.74, 9.82, 7.59], "Zr74": [3.05, 7.86, 6.77], "Zr75": [7.24, 9.19, 1.45], "Zr78": [0.4, 6.8, 8.79], "Zr80": [8.58, 7.58, 10.02], "Zr82": [7.78, 3.46, 0.39], "Zr83": [10.78, 4.4, 2.88], "Zr85": [5.32, 11.01, 5.59], "Zr86": [3.95, 9.83, 1.84], "Zr92": [2.19, 9.65, 9.82], "Zr93": [7.82, 6.01, 3.56], "Zr102": [7.39, 8.29, 6.92], "Zr103": [4.17, 2.13, 10.67], "Zr104": [10.77, 7.38, 1.42], "Zr106": [5.43, 9.82, 9.25], "Be108": [8.26, 0.35, 10.21]}}]}